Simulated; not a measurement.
{"formula": "AgTiO(PO4)", "space_group": "Pna2_1", "property": "orbital make-up of the electronic states", "method": {"name": "r²SCAN, with Löwdin's projections of the states", "program": "our DFT code", "known_error": "In our tests on 61 crystals, our DFT code and VASP agreed within 0.05 eV on a centre and 1 point on a share nine times in ten, but another choice of orbitals often changes a share by 10 to 60% of itself, and typically moves a centre by 0.1 eV, or by 0.3 for an early metal's d and 0.7 for a metal's p."}, "notes": ["Our DFT code projects the states on free atoms' orbitals, made orthogonal by Löwdin's method, and our own script averages over energy, so counts and shares are approximate.", "A shell's centre is the mean energy of the middle 80% of its filled states, over all its element's atoms, and its marks are the means around their 10% and 90% points. Its count includes its share of the bonds, so a formally empty shell has one too.", "What a shell has below the lowest energy that is counted, as in the 2s bands of N, O and F, is left out, so its count can be short.", "Energies are from the valence-band top, and states are counted down to −12 eV. A shell may have gaps between its marks, so its centre is a mean and needn't be a level. Weight in a distant band can pull a mark far out, and the centre too.", "The shares of the highest filled and the lowest empty state are means over any states that are degenerate with them. Those within 0.3 eV can differ, since a flatter band nearby can outweigh that state.", "The rest of the states lies in shells that aren't named, such as most elements' outer s, or in no orbital, as between the atoms. Most metals' empty p shells aren't projected on, so their neighbours' counts and shares take in part of that weight.", "The remaining notes are on the crystal's structure and ground state.", "r²SCAN puts Cu's and Ag's filled d levels too high, so such a compound's gap is typically 0.8 to 1.5 eV too narrow, and can close."], "structure": {"cell": {"a": 12.517, "b": 6.296, "c": 10.52}, "sites": [["Ag", "4a", 0.1117, 0.2478, 0], ["Ag", "4a", 0.1575, 0.8189, 0.3162], ["Ti", "4a", 0.1297, 0.5376, 0.6023], ["Ti", "4a", 0.2184, 0.7955, 0.8734], ["P", "4a", 0.026, 0.3469, 0.3313], ["P", "4a", 0.1834, 0.0436, 0.6046], ["O", "4a", 0.0106, 0.4181, 0.1923], ["O", "4a", 0.0332, 0.5414, 0.4202], ["O", "4a", 0.0659, 0.802, 0.8738], ["O", "4a", 0.1078, 0.2337, 0.6077], ["O", "4a", 0.1215, 0.8469, 0.5615], ["O", "4a", 0.1291, 0.2154, 0.3395], ["O", "4a", 0.2021, 0.5621, 0.7432], ["O", "4a", 0.2233, 0.5802, 0.0106], ["O", "4a", 0.2322, 0.0122, 0.7375], ["O", "4a", 0.2487, 0.0056, 0.9886]], "relaxed_in": "r²SCAN", "starting_structure": "a calculated one from the Materials Project"}, "values": {"filled_shells": {"Ag 4d": {"electrons_per_atom": 9.9, "centre_eV": -1.14, "lower_mark_eV": -2.7, "upper_mark_eV": -0.3}, "Ti 3d": {"electrons_per_atom": 1.9, "centre_eV": -3.91, "lower_mark_eV": -6.7, "upper_mark_eV": -1.3}, "P 3p": {"electrons_per_atom": 1.0, "centre_eV": -5.89, "lower_mark_eV": -6.7, "upper_mark_eV": -3.2}, "O 2p": {"electrons_per_atom": 5.0, "centre_eV": -3.43, "lower_mark_eV": -6.7, "upper_mark_eV": -1.1}}, "shares_within_0.3_eV_of_the_valence_band_top_percent": {"Ag 4d": 61, "O 2p": 32, "Ti 3d": 3, "the rest": 3}, "shares_within_0.3_eV_of_the_conduction_band_bottom_percent": {"Ti 3d": 83, "O 2p": 10, "P 3p": 1, "the rest": 5}, "shares_of_the_highest_filled_state_percent": {"Ag 4d": 56, "O 2p": 39, "Ti 3d": 2, "the rest": 3}, "shares_of_the_lowest_empty_state_percent": {"Ti 3d": 75, "O 2p": 7, "the rest": 18}}, "ground_state": {"method": "r²SCAN", "program": "our DFT code", "energy_above_hull_meV_per_atom": 17, "magnetic_order": "none"}, "run_times": {"this_property": ["Our DFT code, r²SCAN single point with density of states (64 atoms, 36 k-points, 270-point k-mesh for the density of states): 5.2 min on 16 vCPUs (AMD EPYC)."]}}